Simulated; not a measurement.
{"formula": "Sc9ZrIn2", "space_group": "P4/mmm", "property": "electric field gradients and quadrupole couplings", "method": {"name": "r²SCAN", "program": "dft", "known_error": "In our tests on 74 crystals, none a known magnet or with a U, 83 quadrupole couplings lay typically 10% from the measured ones, but small ones can be far off, and in four salts with nearly degenerate d orbitals Fe's Mössbauer splittings were mostly 1.6 to 3 times too large."}, "notes": ["The gradients are for atoms at rest. Vzz is the tensor's principal value of largest size. A coupling is the size of eQVzz/h, for the isotope's tabulated quadrupole moment Q (Stone, IAEA, INDC(NDS)-0833, 2021). A site's number counts its element's sites in the structure's order.", "Spin–orbit coupling is left out, which can move the gradients at and beside In. In our tests it moved some heavy elements' by next to nothing, and Bi's in Bi₂Se₃ by over half.", "The gradients are those of the magnetic state, whose order, uneven filling of the orbitals or slight distortion can give a site a gradient or an asymmetry that the structure's symmetry forbids. Where it makes a site's atoms differ, the largest is given. An NQR line leaves out the hyperfine field of that order, which would split it.", "The remaining notes are on the crystal's structure and ground state.", "r²SCAN can give a metal moments that are too large, or that the real one lacks, and can choose the wrong order."], "caution": "Some of these results are doubtful; see the notes after them.", "values": {"sites": {"Sc1": {"Vzz_1e21_V_per_m2": 1.87, "asymmetry": 0.0, "isotope": "45Sc", "quadrupole_coupling_size_MHz": 9.92, "highest_NQR_line_MHz": 2.13}, "Sc2": {"Vzz_1e21_V_per_m2": -1.75, "asymmetry": 0.33, "isotope": "45Sc", "quadrupole_coupling_size_MHz": 9.33, "highest_NQR_line_MHz": 1.98}, "Sc3": {"Vzz_1e21_V_per_m2": -1.29, "asymmetry": 0.0, "isotope": "45Sc", "quadrupole_coupling_size_MHz": 6.84, "highest_NQR_line_MHz": 1.47}, "Sc4": {"Vzz_1e21_V_per_m2": 0.26, "asymmetry": 0.5, "isotope": "45Sc", "quadrupole_coupling_size_MHz": 1.37, "highest_NQR_line_MHz": 0.286}, "Zr": {"Vzz_1e21_V_per_m2": 2.74, "asymmetry": 0.0, "isotope": "91Zr", "quadrupole_coupling_size_MHz": 11.6, "highest_NQR_line_MHz": 3.49}, "In": {"Vzz_1e21_V_per_m2": 4.13, "asymmetry": 0.0, "Vzz_axis": "along c", "isotope": "115In", "quadrupole_coupling_size_MHz": 77.0, "highest_NQR_line_MHz": 12.8}}}, "structure": {"cell": {"a": 4.561, "c": 13.605}, "sites": [["Sc", "1a", 0, 0, 0], ["Sc", "2e", 0, 0.5, 0.5], ["Sc", "2g", 0, 0, 0.3384], ["Sc", "4i", 0, 0.5, 0.1673], ["Zr", "1c", 0.5, 0.5, 0], ["In", "2h", 0.5, 0.5, 0.3347]], "relaxed_in": "r²SCAN", "starting_structure": "a calculated one from the Alexandria database"}, "ground_state": {"method": "r²SCAN", "program": "dft", "energy_above_hull_meV_per_atom": 41, "magnetic_order": "antiferromagnetic", "kind_of_order_is_decided_in_this_method": false}, "notes_on_the_results": {"notes": ["By Löwdin's projections, In's p orbital along the axis of Vzz holds 0.98 electrons, and the two across it 1.04 each on average. These counts move charge from anions to cations, so they compare only between sites with like neighbours, and to about 0.03 electron. In our tests an imbalance of under 0.2 electron followed the gradient poorly.", "At Sc1, Sc2, Sc3, Sc4 and Zr, a coarser mesh of k-points may change the gradient by up to a quarter, or by 0.04 × 10²¹ V/m² where it is small.", "The remaining notes are on the crystal's structure and ground state.", "The magnetic order is undecided, since the lowest states are too close to rank with confidence."]}, "run_times": {"this_property": ["r²SCAN single point with electric field gradients, 2 runs (24 atoms, spin-polarised): 82 s (162 k-points) and 1.8 min (392 k-points) on 16 vCPUs (AMD EPYC).", "r²SCAN single point (24 atoms, 196 k-points, spin-polarised): 1.9 min on 16 vCPUs (AMD EPYC).", "Together these used 82 vCPU-minutes."]}}